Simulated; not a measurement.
{"formula": "C8H14ClGaN6S2", "space_group": "P-1", "property": "point defect", "of": {"defect": "F on Cl's site"}, "method": {"name": "r²SCAN+rVV10 supercell at one k-point, searched from several starting structures in PBEsol, corrected for its size, and set against HSE06's band edges", "program": "VASP 6.6.1, with our DFT code for the band edges and the permittivity, and pydefect 0.10.1 for the correction"}, "notes": ["Charges from +2 to −2 were calculated, in a supercell of 192 atoms whose images lie 13.2 Å apart. There, at one mean-value k-point, away from Γ, VASP relaxed 15 defect structures with PBEsol, and then, with r²SCAN+rVV10, the best at each charge that the defect held. A relaxation stops, often at its first step in the second functional, once it is predicted to gain under 4 meV more in the first or 8 meV in the second, and that gain is counted. One that runs out of steps may have up to 50 meV left. The size correction (after Kumagai and Oba) uses a static permittivity of 3.3 to 5.5 by axis.", "An electron that might trap itself beside it wasn't sought. Only the nearest neighbours are listed, so longer bonds may be left out."], "caution": "Some of these results are doubtful; see the notes after them.", "structure": {"cell": {"a": 7.432, "b": 8.3, "c": 12.78, "alpha": 71.93, "beta": 87.4, "gamma": 63.33}, "sites": [["Ga", "2i", 0.0586, 0.1718, 0.1995], ["C", "2i", 0.0292, 0.8267, 0.2345], ["C", "2i", 0.0585, 0.3017, 0.7665], ["C", "2i", 0.2068, 0.7694, 0.3089], ["C", "2i", 0.2396, 0.7585, 0.9803], ["C", "2i", 0.237, 0.1644, 0.5373], ["C", "2i", 0.3285, 0.5693, 0.3809], ["C", "2i", 0.4687, 0.0165, 0.3213], ["C", "2i", 0.4913, 0.7768, 0.0878], ["N", "2i", 0.0433, 1.0002, 0.8347], ["N", "2i", 0.1962, 0.9326, 0.913], ["N", "2i", 0.2557, 0.9044, 0.3017], ["N", "2i", 0.3672, 0.9997, 0.6288], ["N", "2i", 0.3829, 0.6809, 0.0655], ["N", "2i", 0.4246, 0.8716, 0.357], ["H", "2i", 0.0151, 0.561, 0.2983], ["H", "2i", 0.0483, 0.325, 0.8468], ["H", "2i", 0.123, 0.1344, 0.509], ["H", "2i", 0.1629, 0.2917, 0.5626], ["H", "2i", 0.2199, 0.2324, 0.7572], ["H", "2i", 0.2653, 0.5416, 0.4598], ["H", "2i", 0.3238, 0.1934, 0.4693], ["H", "2i", 0.3288, 0.8921, 0.6574], ["H", "2i", 0.3307, 0.4693, 0.3414], ["H", "2i", 0.3847, 0.9179, 0.0907], ["H", "2i", 0.4176, 0.3101, 0.8326], ["H", "2i", 0.4258, 0.5439, 0.1117], ["H", "2i", 0.41, 0.2062, 0.9762], ["H", "2i", 0.4825, 0.543, 0.399], ["S", "2i", 0.1228, 0.6208, 0.97], ["S", "2i", 0.3332, 0.229, 0.2114], ["Cl", "2i", 0.1532, 0.7201, 0.6782]], "relaxed_in": "r²SCAN+rVV10", "starting_structure": "a measured one from the Crystallography Open Database"}, "values": {"host_band_gap_eV": 2.27, "stable_charges": [0], "transition_levels": [], "formation_energy_with_fermi_level_at_valence_band_top_eV": {"0": -0.03}, "formation_energy_with_fermi_level_in_mid_gap_eV": -0.03, "growth_for_these_energies": {"chemical_potentials_from_elements_at_0_K_eV": {"F": -3.71, "Cl": -2.21}, "in_equilibrium_with": ["the phases into which the crystal would decompose, in its place", "elemental C", "solid C₃H₆N₆", "solid NH₄Cl from the Materials Project", "solid NH₄F from the Materials Project"]}}, "ground_state": {"method": "r²SCAN+rVV10", "program": "our DFT code", "energy_above_hull_meV_per_atom": 221, "magnetic_order": "none"}, "notes_on_the_results": {"notes": ["Aligned by the mean electrostatic potential, HSE06's valence-band top lies 0.36 eV below r²SCAN+rVV10's, and its conduction-band bottom 0.30 eV above r²SCAN+rVV10's, whose gap is 1.61 eV with the supercell's settings. Unless it is said below, a deep level stays put while those edges move, so its depth changes by that edge's shift.", "The defect is neutral at every Fermi level, with no level in the gap.", "At a charge of 0, it has 1 Ga at 1.84 Å and 1 H at 1.89 Å, where Cl had 1 Ga at 2.26 Å and 1 H at 2.28 Å, and lies 0.5 Å off the site.", "By these energies the crystal can't form from Cl₂, H₂ and N₂ at 1000 K and 1 bar (−1.20 eV for Cl, −0.71 eV for H and −1.03 eV for N), so, of the growths that its competing phases allow, the one that needs the least of those gases is taken, whether or not it is the best. These energies put the crystal 221 meV per atom above its competing phases of other formulas, so it is taken as level with them, which narrows the chemical potentials' range or fixes them.", "No growth is in equilibrium with so unstable a crystal. Its own atoms' chemical potentials are on average 0.22 eV higher than those that are used, and one element's may be many times that, which would shift the formation energies, but not the levels. When neutral it costs about nothing, so it mixes freely with the host.", "The remaining notes are on the crystal's structure and ground state.", "Its volume ends 5% smaller than in the measured structure from which it began. The calculation leaves out thermal and zero-point expansion.", "In our tests on crystals of molecules, so narrow a gap in r²SCAN+rVV10 was typically 25 to 40% narrower than HSE06's, which may itself be too narrow."], "on_the_method": {"known_error": "This sort of defect wasn't checked systematically, but donors' levels deeper than 0.1 eV were 0.4 eV from measured ones on average, and anion vacancies' 0.6 eV; formation energies were 0.5 eV off for Schottky and Frenkel pairs, nearly all in halides, and a like calculation of neutral oxygen vacancies was 0.8 eV off."}}, "run_times": {"this_property": ["Our DFT code, r²SCAN single point, 2 runs (64 atoms): 10 s (18 k-points) and 33 s (75 k-points) on 16 vCPUs (Intel Xeon).", "Our DFT code, r²SCAN single point with band energies, 3 runs (64 atoms): from 30 s (18 k-points, bands at 38 k-points) to 63 s (18 k-points, bands at 95 k-points) on 16 vCPUs (Intel Xeon), summing to 2.2 min.", "Our DFT code, HSE06 single point with band energies (64 atoms, 18 k-points, bands at 2 k-points): 6.1 min on 32 vCPUs (Intel Xeon).", "Our DFT code, r²SCAN DFPT Γ-point phonons, permittivity and Born charges with their ground state (64 atoms, 24 k-points, further k-points of its own for the field's response): 3.7 min on 16 vCPUs (AMD EPYC).", "pydefect, finite-size charge corrections, 12 runs: 2 to 3 s each on 4 vCPUs (AMD EPYC), summing to 28 s.", "Its runs, timed or not, include those on the perfect crystal, and any on an element, but not those behind its hull of competing phases."]}}